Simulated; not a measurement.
{"formula": "Zn3In2Se6", "space_group": "R3", "property": "point defect", "of": {"defect": "Co on Zn's site"}, "method": {"name": "r²SCAN+rVV10 supercell at one k-point, searched from several starting structures in PBEsol, corrected for its size, and set against HSE06's band edges", "program": "VASP 6.6.1, with our DFT code for the band edges and the permittivity, and pydefect 0.10.1 for the correction", "known_error": "Twenty-nine levels of Ti to Cu, nearly all in tetrahedral semiconductors, were 0.2 eV from measured ones on average, but both in gaps of over 3.5 eV were 0.8 too high; formation energies were 0.5 eV off for Schottky and Frenkel pairs, nearly all in halides, and a like calculation of neutral oxygen vacancies was 0.8 eV off."}, "notes": ["Charges from +3 to −3 were calculated, in a supercell of 55 atoms whose images lie 10.4 Å apart. There, at one mean-value k-point, away from Γ, VASP relaxed 39 defect structures with PBEsol, and then, with r²SCAN+rVV10, the best at each charge that the defect held. A relaxation stops, often at its first step in the second functional, once it is predicted to gain under 4 meV more in the first or 8 meV in the second, and that gain is counted. One that runs out of steps may have up to 50 meV left. The size correction (after Kumagai and Oba) uses a static permittivity of 9.7 to 11.1 by axis.", "Where Co has a partly filled d or f shell, its levels are less sure, since r²SCAN misplaces such a shell.", "The remaining notes are on the crystal's structure and ground state.", "The gap in r²SCAN+rVV10 is typically 20 to 30% too narrow, by our tests."], "caution": "Some of these results are doubtful; see the notes after them.", "values": {"host_band_gap_eV": 1.88, "stable_charges": [1, 0], "transition_levels": [{"charges": "+1/0", "above_valence_band_eV": 0.03, "below_conduction_band_eV": 1.86}], "formation_energy_with_fermi_level_at_valence_band_top_eV": {"+1": 0.09, "0": 0.11, "-1": 2.08}, "formation_energy_with_fermi_level_in_mid_gap_eV": 0.11, "growth_for_these_energies": {"favours_the_defect": "most", "chemical_potentials_from_elements_at_0_K_eV": {"Co": 0.0, "Zn": -1.05}, "in_equilibrium_with": ["the phases into which the crystal would decompose, in its place", "elemental Co", "solid ZnSe from the Materials Project", "solid Co₃Se₄ from the Materials Project"]}, "unpaired_electrons": {"+1": 4, "0": 3}}, "structure": {"cell": {"a": 6.956, "c": 19.848}, "sites": [["Zn", "9b", 0.0016, 0.3139, 0], ["In", "3a", 0, 0, 0.1632], ["In", "3a", 0, 0, 0.4964], ["Se", "3a", 0, 0, 0.2957], ["Se", "3a", 0, 0, 0.6279], ["Se", "3a", 0, 0, 0.9503], ["Se", "9b", 0.0363, 0.3699, 0.456]], "relaxed_in": "r²SCAN+rVV10", "starting_structure": "a calculated one, made by putting other elements into a structure from the Materials Project or the Crystallography Open Database and relaxing it with the learned potential PET-OMat"}, "ground_state": {"method": "r²SCAN+rVV10", "program": "our DFT code", "energy_above_hull_meV_per_atom": 19, "magnetic_order": "none"}, "notes_on_the_results": {"notes": ["Aligned by the mean electrostatic potential, HSE06's valence-band top lies 0.30 eV below r²SCAN+rVV10's, and its conduction-band bottom 0.20 eV above r²SCAN+rVV10's, whose gap is 1.38 eV with the supercell's settings. Unless it is said below, a deep level stays put while those edges move, so its depth changes by that edge's shift.", "No negative state was found to be stable in the gap (though the crossing (0/−1) lies only 0.09 eV inside the conduction band).", "At a charge of +1, with four unpaired electrons and 74% of the atoms' spin on one Co, it has 4 Se at 2.31 to 2.42 Å, where Zn had 4 Se at 2.39 to 2.52 Å. At a charge of 0, with three unpaired electrons and 89% of the atoms' spin on one Co, it has 4 Se at 2.37 to 2.44 Å, where Zn had 4 Se at 2.39 to 2.52 Å.", "These energies put the crystal 19 meV per atom above its competing phases of other formulas, which is within the functional's error, so it is taken as level with them, which narrows the chemical potentials' range or fixes them.", "With the Fermi level at the valence-band top, the formation energy is 1.41 eV at a charge of +3, 5.19 eV at −2 and 8.65 eV at −3. By these runs those charges are never stable, and in a larger cell the defect may not keep them.", "The level (+1/0) lies inside r²SCAN's own valence band, and would leave the gap if it moved with that edge to HSE06's. The level (+1/0) lies so near the valence-band top that the charge +1 may not be stable. Only the nearest neighbours are listed, so longer bonds may be left out."]}, "run_times": {"this_property": ["Our DFT code, r²SCAN single point, 2 runs (11 atoms): 11 s (50 k-points) and 24 s (162 k-points) on 4 vCPUs (AMD EPYC).", "Our DFT code, r²SCAN single point with band energies, 4 runs (11 atoms): from 11 s (50 k-points, bands at 3 k-points) to 28 s (81 k-points, bands at 4 k-points) on 4 vCPUs, summing to 77 s.", "Our DFT code, HSE06 single point (11 atoms, 4×4×4 k-mesh): 53 s on 16 vCPUs (AMD EPYC).", "Our DFT code, r²SCAN DFPT Γ-point phonons, permittivity and Born charges with their ground state (11 atoms, 98 k-points, further k-points of its own for the field's response): 72 s on 16 vCPUs (AMD EPYC).", "pydefect, finite-size charge corrections, 43 runs: 2 to 4 s each on 4 vCPUs, summing to 1.9 min.", "Its runs, timed or not, include those on the perfect crystal, and any on an element, but not those behind its hull of competing phases."]}}